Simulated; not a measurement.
{"formula": "LaZr2Zn9", "space_group": "R-3m", "property": "Bader charges", "method": {"name": "r²SCAN, with Bader's analysis of the density", "program": "our DFT code", "known_error": "In our tests on over 100 crystals, our DFT code's and VASP's mean charges of an element differed by 0.01 e in the median, and by about 0.3 e at most, in perchlorates, where our DFT code's match a calculation with all the electrons."}, "notes": ["Sites are numbered by element in the order of the structure's list, and are given only where an element's atoms differ by 0.05 e or more.", "A Bader charge is not an oxidation state: in a salt it's usually smaller, and in an alloy it also counts how the atoms share the space.", "Our own script averages the atoms' charges, and gives any maximum of the density on a bond between two like atoms of a non-metal or metalloid to those atoms.", "Electrons between the atoms, as in an electride, count as an atom's unless the density has a maximum there.", "The remaining notes are on the crystal's structure and ground state.", "r²SCAN can give a metal moments that are too large, or that the real one lacks, and can choose the wrong order."], "values": {"mean_charges_e": {"La": 1.34, "Zr": 1.2, "Zn": -0.42}, "charges_of_unlike_sites_e": {"Zn1": -0.43, "Zn2": -0.28, "Zn3": -0.46}, "mean_basin_volumes_Å3": {"La": 21.9, "Zr": 17.1, "Zn": 16.5}}, "structure": {"cell": {"a": 5.299, "c": 25.307}, "sites": [["La", "3a", 0, 0, 0], ["Zr", "6c", 0, 0, 0.1455], ["Zn", "3b", 0, 0, 0.5], ["Zn", "6c", 0, 0, 0.3356], ["Zn", "18h", 0.1629, 0.8371, 0.2475]], "relaxed_in": "r²SCAN", "starting_structure": "a calculated one from the Alexandria database"}, "ground_state": {"method": "r²SCAN", "program": "our DFT code", "energy_above_hull_meV_per_atom": 4, "magnetic_order": "ferromagnetic"}, "run_times": {"this_property": ["Our DFT code, r²SCAN single point with Bader charges (12 atoms, 1,024 k-points, spin-polarised): 69 s on 16 vCPUs (AMD EPYC)."]}}